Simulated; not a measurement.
{"property": "core-level binding energies and their shifts (XPS)", "surface": "W(110), with half a layer of O in threefold hollows (2×1)", "species": "What this step leaves on the surface.", "step": "Dissociative adsorption, on W(110), with half a layer of O in threefold hollows (2×1): H₂O dissociates at a bond to H", "equation": "H₂O → OH* + H*", "notation": "A star marks what is bound to the surface.", "molecules": ["H₂O, water"], "structure_from": "r²SCAN+rVV10 in our DFT code relaxed it, after a search with a learned potential. In that functional the step's energy is -1.85 eV, where a negative one is downhill. That doesn't show that the step occurs, and the product may have lower forms.", "series": ["Core levels after a step on several surfaces: H₂O dissociates at a bond to H, changing the surface", "Core levels after a step on W(110), with half a layer of O in threefold hollows (2×1): HY dissociates at a bond to H, changing the molecule HY"], "slab": "The slab was cut from the bulk crystal, with 4 atomic layers. The lowest 2 are held at the bulk's places. Here its cell has 64 W, 9 O and 2 H in all, on 1.13 nm², which makes 0.88 of the added species per nm².", "definition": "A binding energy is the energy that takes one electron out of that atom's core shell, with the other electrons relaxed and the nuclei held, as in the main line of an X-ray photoelectron spectrum (XPS). It counts from the Fermi level. For a shift from a gas, the clean face's work function is added. A shift is this line less the other, so that a positive one is a higher binding energy. Its initial-state part is the change in the depth of the shell's Kohn–Sham level without a hole, and its final-state part is the rest, which is negative where the hole is better screened. Satellites, multiplets and vibrations are left out.", "method": "Plane-wave PAW DFT in VASP 6.6.1, in r²SCAN, RPBE and PBEsol, all on that one structure, with a cutoff of 450 eV, real-space projectors, Gaussian smearing of 0.15 eV, a Γ-centred 3×3 mesh, and the Coulomb kernel cut off across the vacuum. The PAW files are W_sv_GW, O and H. Each energy is the difference of two self-consistent total energies, with and without the hole (ΔSCF). The hole is spherical and has no spin, and the rest of the core is frozen. The runs have no spin. The electron goes to the Fermi level. Our own classical correction, for a charge and its mirror image with the calculated dipole, takes out the repulsion of the hole's periodic images. Charges are Bader's, from critic2, and count the hole's own. They're only a rough guide to a shift, since a hole makes its atom's basin swell, and the border between two atoms of one element moves easily. So a species' gain of Bader electrons overstates what the hole draws from the slab, most of all where its atom is bonded to the surface. A bond here is a distance within about 0.4 Å of the sum of two covalent radii.", "scale": "The calculation gives only differences, so each functional is made to match one measured line of each element, which no shift depends on: O 1s at 539.9 eV in H2O gas (as given by Ozaki et al., 2016); W 4f7/2 at 31.4 eV from the Fermi level in tungsten (as given by the X-Ray Data Booklet).", "known_errors": "Our lab check was on faces of metals, clean and with atoms or small molecules. r²SCAN missed 19 measured shifts of the substrate's own top atoms by 0.07 eV on average, or 20% of their mean size (RPBE by 0.06 eV and PBEsol by 0.06 eV), and by 0.1 at most, and had the right sign in 15 of the 15 of 0.2 eV or more. It missed 34 binding energies by 0.20 eV on average, or 0.05% (RPBE by 0.26 eV and PBEsol by 0.27 eV), and by 0.7 at most. In a change of those from one species or surface to another it missed by 0.29 eV, or 23% of the changes' mean size. That met our own marks. It had no case like this one, with such a species on this sort of substrate, so these values' errors may be larger. On the molecules by which we chose the PAW files, r²SCAN's shifts differed on average from those of all-electron PySCF, whose whole core relaxes, by 0.03 eV for O (2%; 8 molecules; 0.05 eV in the final-state part alone) and 0.07 eV for W (1%; 4 molecules; 0.03 eV in the final-state part alone). In tests on Al, Cu or Ru, a line moved by 0.02 eV on average and 0.07 at most with the holes twice as far apart, at the same coverage (6 holes, in PBEsol); by 0.01 eV on average and 0.02 at most with a finer k-mesh (6 holes, in PBEsol); by 0.04 eV on average and 0.14 at most with a cutoff of 600 eV and exact projectors (6 holes, in r²SCAN). At the top of a tall species the holes' distance moved one by 0.11 eV. No thicker slab of a metal was tested. No shift of a surface species from a free molecule was checked against measurements, and such a one also has the error of the face's vacuum level. The lines are for this coverage, and include the field of the species in the other cells. In three PBEsol tests outside metals, a quarter of the coverage moved a line by 0.14 to 0.37 eV, or 14 to 27% of the species' change to the vacuum level. A line also depends on its structure: bonds 0.02 Å shorter moved one molecule's Hf 4f by 0.22 eV.", "not_calculated": "The lines of 1 further sort of atom in or beside the species.", "substrate": {"about": "Its own lines are of a hole in a supercell of 64 atoms of the bulk crystal, at the slab's calculated lattice. The scales' crystals have lattices of their own, so even a pure metal's line can differ a little from the one that sets its scale.", "binding_energy_eV": {"W 4f7/2": {"r²SCAN": 31.39, "RPBE": 31.39, "PBEsol": 31.39}}, "clean_face's_work_function_eV": {"r²SCAN": 5.08, "RPBE": 4.87, "PBEsol": 5.15}, "work_function_with_the_species_in_r²SCAN_eV": 4.79}, "lines": [{"line": "O 1s", "atom": "O1", "which_is": "O in OH, bonded to H, and to 3 W of the surface", "atoms_like_it_with_itself": 1, "bond_lengths_ang": {"H": [0.97], "surface W": [2.09, 2.26, 2.27]}, "height_over_the_clean_face's_outermost_heavy_atom_ang": 0.3, "binding_energy_eV": {"r²SCAN": 532.44, "RPBE": 532.43, "PBEsol": 532.56}, "shifts": [{"from": "free H2O's O bonded to 2 H", "eV": {"r²SCAN": -2.37, "RPBE": -2.6, "PBEsol": -2.19}, "initial-state_part_in_r²SCAN_eV": 2.47, "final-state_part_in_r²SCAN_eV": -4.84}], "in_r²SCAN": {"bader_charge_without_and_with_the_hole_e": [-1.28, -0.89], "species'_gain_of_bader_electrons_with_the_hole": 0.45, "correction_for_the_hole's_images_already_included_eV": -0.01}}, {"line": "W 4f7/2", "atom": "W2", "which_is": "surface W bonded to H, O and 10 W, and to O of the species", "atoms_like_it_with_itself": 1, "bond_lengths_ang": {"H": [1.84], "O": [2.1], "W": "2.66 to 3.25", "species O": [2.26]}, "height_over_the_clean_face's_outermost_heavy_atom_ang": -1.1, "binding_energy_eV": {"r²SCAN": 31.76, "RPBE": 31.73, "PBEsol": 31.72}, "shifts": [{"from": "the substrate's own line", "eV": {"r²SCAN": 0.37, "RPBE": 0.34, "PBEsol": 0.33}, "initial-state_part_in_r²SCAN_eV": 0.49, "final-state_part_in_r²SCAN_eV": -0.12}], "in_r²SCAN": {"bader_charge_without_and_with_the_hole_e": [0.72, 0.17], "correction_for_the_hole's_images_already_included_eV": 0.0}}, {"line": "W 4f7/2", "atom": "W3", "which_is": "surface W bonded to 2 O, H and 10 W", "atoms_like_it_with_itself": 1, "bond_lengths_ang": {"O": [2.03, 2.08], "H": [2.19], "W": "2.66 to 3.19"}, "height_over_the_clean_face's_outermost_heavy_atom_ang": -1.2, "binding_energy_eV": {"r²SCAN": 31.77, "RPBE": 31.73, "PBEsol": 31.72}, "shifts": [{"from": "the substrate's own line", "eV": {"r²SCAN": 0.38, "RPBE": 0.34, "PBEsol": 0.33}, "initial-state_part_in_r²SCAN_eV": 0.5, "final-state_part_in_r²SCAN_eV": -0.12}], "in_r²SCAN": {"bader_charge_without_and_with_the_hole_e": [0.75, 0.2], "correction_for_the_hole's_images_already_included_eV": 0.0}}, {"line": "W 4f7/2", "atom": "W4", "which_is": "surface W bonded to 2 O and 10 W, and to O of the species", "atoms_like_it_with_itself": 1, "bond_lengths_ang": {"O": [2.03, 2.09], "W": "2.69 to 3.19", "species O": [2.27]}, "height_over_the_clean_face's_outermost_heavy_atom_ang": -1.1, "binding_energy_eV": {"r²SCAN": 31.94, "RPBE": 31.9, "PBEsol": 31.9}, "shifts": [{"from": "the substrate's own line", "eV": {"r²SCAN": 0.55, "RPBE": 0.51, "PBEsol": 0.51}, "initial-state_part_in_r²SCAN_eV": 0.68, "final-state_part_in_r²SCAN_eV": -0.13}], "in_r²SCAN": {"bader_charge_without_and_with_the_hole_e": [0.83, 0.29], "correction_for_the_hole's_images_already_included_eV": 0.0}}, {"line": "W 4f7/2", "atom": "W5", "which_is": "surface W bonded to O and 10 W, and to O of the species", "atoms_like_it_with_itself": 1, "bond_lengths_ang": {"O": [2.06], "W": "2.66 to 3.17", "species O": [2.09]}, "height_over_the_clean_face's_outermost_heavy_atom_ang": -1.2, "binding_energy_eV": {"r²SCAN": 31.74, "RPBE": 31.71, "PBEsol": 31.7}, "shifts": [{"from": "the substrate's own line", "eV": {"r²SCAN": 0.35, "RPBE": 0.31, "PBEsol": 0.31}, "initial-state_part_in_r²SCAN_eV": 0.47, "final-state_part_in_r²SCAN_eV": -0.12}], "in_r²SCAN": {"bader_charge_without_and_with_the_hole_e": [0.65, 0.1], "correction_for_the_hole's_images_already_included_eV": 0.0}}], "agreement_of_the_functionals": {"shifts_whose_sign_they_agree_on": 5, "shifts_whose_sign_they_disagree_on": 0, "their_mean_span": "0.11 eV, or 14% of the shifts' mean size"}, "clean_face's_top_atoms'_binding_energies_in_r²SCAN_eV": ["O bonded to 3 W, 0.0 Å deep: 530.49", "W bonded to 2 O and 10 W, 1.1 Å deep: 31.77", "W bonded to O and 10 W, 1.2 Å deep: 31.50", "W bonded to 14 W, 3.4 Å deep: 31.40"], "structure": {"about": "In Å, with z along the outward normal. The atoms with lines are numbered, and the rest of the species and the slab's nearest atoms follow.", "cell_ang": [[10.951, 0.0, 0.0], [-3.65, 10.325, 0.0], [0.0, 0.0, 20.0]], "atoms": ["O1 0.00 0.00 0.00", "W2 0.20 1.75 -1.41", "W3 -2.46 1.65 -1.46", "W4 -1.50 -0.94 -1.42", "W5 1.19 -0.91 -1.46", "H 0.22 -0.04 0.94", "H -0.93 2.65 -0.27", "O -3.82 2.58 -0.28", "O -2.89 -0.01 -0.27", "O 2.64 -0.04 -0.27", "O -1.96 -2.62 -0.26", "O 1.75 2.56 -0.25", "W 2.07 -3.42 -1.47", "W -3.31 0.36 -3.65", "W 2.15 0.37 -3.63", "W -0.68 4.30 -1.47", "W 0.32 -2.22 -3.68", "W -3.31 4.23 -1.43", "W -2.41 -2.22 -3.66", "W 1.25 2.95 -3.64", "W -0.58 0.37 -3.66", "W -1.50 2.95 -3.68", "W -0.56 -3.53 -1.43", "W -5.25 1.74 -1.48", "W -4.30 -0.83 -1.49", "W 4.01 -0.96 -1.44", "W 3.08 1.62 -1.43", "W -4.24 2.95 -3.65", "W -3.40 -3.41 -1.49", "O 3.52 -2.62 -0.28"]}, "run_times": ["the ground state of a slab in VASP, in PBEsol and then RPBE and then r²SCAN (75 atoms): 3,515 s on 16 vCPUs (Intel Xeon).", "a core hole of a slab in VASP, in PBEsol and then RPBE and then r²SCAN, 5 runs (75 atoms): 3,534 to 6,971 s each on 16 vCPUs (AMD EPYC, Intel Xeon)."]}